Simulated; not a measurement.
{"formula": "Li2ZrF6", "space_group": "P-31m", "property": "electric field gradients and quadrupole couplings", "method": {"name": "r²SCAN", "program": "dft", "known_error": "In our tests on 74 crystals, 83 quadrupole couplings of various elements lay typically 10% from the measured ones, and within 25% four times in five, though small ones can be far off."}, "notes": ["The gradients are for atoms at rest. Vzz is the tensor's principal value of largest size. A coupling is the size of eQVzz/h, for the isotope's tabulated quadrupole moment Q (Stone, IAEA, INDC(NDS)-0833, 2021).", "The remaining notes are on the crystal's structure and ground state.", "The gap of a halide in r²SCAN is typically 25 to 35% too narrow, by our tests."], "values": {"sites": {"Li": {"Vzz_1e21_V_per_m2": -0.021, "asymmetry": 0.0, "Vzz_axis": "along c", "isotope": "7Li", "quadrupole_coupling_size_MHz": 0.02, "highest_NQR_line_MHz": 0.01}, "Zr": {"Vzz_1e21_V_per_m2": -2.29, "asymmetry": 0.0, "isotope": "91Zr", "quadrupole_coupling_size_MHz": 9.76, "highest_NQR_line_MHz": 2.93}, "F": {"Vzz_1e21_V_per_m2": 3.75, "asymmetry": 0.54}}}, "structure": {"cell": {"a": 4.951, "c": 4.642}, "sites": [["Li", "2c", "1/3", "2/3", 0], ["Zr", "1b", 0, 0, 0.5], ["F", "6k", 0.3304, 0, 0.2431]], "relaxed_in": "r²SCAN", "starting_structure": "a measured one from the Crystallography Open Database"}, "ground_state": {"method": "r²SCAN", "program": "dft", "energy_above_hull_meV_per_atom": 0, "magnetic_order": "none"}, "run_times": {"this_property": ["r²SCAN single point with electric field gradients (9 atoms, 8×8×8 k-mesh): 4 s on 4 vCPUs (AMD EPYC)."]}}